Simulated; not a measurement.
{"formula": "ScCu4In", "space_group": "F-43m", "property": "vacancy", "of": {"defect": "Sc vacancy", "charge": 0}, "method": {"name": "r²SCAN supercell, relaxed in a fixed cell", "program": "dft", "known_error": "In 25 pure metals the vacancy's energy was 0.3 eV from the measured one on average and up to 1.1 eV off; no alloy or metallic compound was checked, and of magnetic compounds only two oxides, whose O vacancies were 0.3 and 0.9 eV too high."}, "notes": ["It is in a supercell of 48 atoms that repeats every 9.9 Å.", "In the compound the chemical potential of Sc is at most its element's, and wherever it is lower, the vacancy costs less by as much."], "caution": "Some of these results are doubtful; see the notes after them.", "values": {"formation_energy_with_its_atom_put_in_its_element_eV": 2.73, "the_same_with_no_atom_moved_eV": 2.95, "element_as": "hcp Sc (space group P6_3/mmc, ferromagnetic in r²SCAN, unlike the real metal; the moments lower that metal by about 40 meV per Sc atom)", "change_of_net_moment_muB": 0.0}, "structure": {"cell": {"a": 7.014}, "sites": [["Sc", "4a", 0, 0, 0], ["Cu", "16e", 0.6252, 0.6252, 0.6252], ["In", "4c", 0.25, 0.25, 0.25]], "relaxed_in": "r²SCAN", "starting_structure": "a calculated one from the Materials Project"}, "ground_state": {"method": "r²SCAN", "program": "dft", "energy_above_hull_meV_per_atom": 0, "magnetic_order": "none"}, "notes_on_the_results": {"notes": ["The energy with no atom moved is rough, since it adds the gain by relaxing as found on the relaxation's coarser k-points.", "Relaxing moves the nearest atoms: 12 Cu by 0.01 Å outwards; 4 In by 0.19 Å inwards.", "The final run's finer k-points raised the vacancy's energy by 0.10 eV, which is included. A learned potential (PET-OMat) gave DFT its first guess, and found no other low minimum by pushing the atoms around this vacancy."]}, "run_times": {"this_property": ["The learned potential PET-OMat, relaxations of a supercell with a vacancy (47 atoms, 1 defect position): 20 s on 16 vCPUs (Intel Xeon).", "r²SCAN relaxation in a fixed cell, 2 runs (3×3×3 k-mesh, 4 steps): 14 s (48 atoms) and 28 s (47 atoms) on 16 vCPUs (Intel Xeon).", "r²SCAN single point, 3 runs (47 atoms): from 35 s (3×3×3 k-mesh, spin-polarised) to 1.7 min (6×6×6 k-mesh) on 16 vCPUs (Intel Xeon), summing to 3.0 min.", "r²SCAN single point, 3 runs: from 8 s (6 atoms, 6×6×6 k-mesh) to 72 s (47 atoms, 3×3×3 k-mesh) on 4 vCPUs (Intel Xeon), summing to 98 s.", "Together these used 70 vCPU-minutes.", "Its runs, timed or not, include those on the perfect crystal, but not any shared ones behind its element's energy."]}}